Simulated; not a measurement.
{"formula": "MgTa2Rh3Sb3", "space_group": "Cc", "property": "electric field gradients and quadrupole couplings", "method": {"name": "r²SCAN", "program": "dft", "known_error": "In our tests on 74 crystals, 83 quadrupole couplings of various elements lay typically 10% from the measured ones, and within 25% four times in five, though small ones can be far off."}, "notes": ["The gradients are for atoms at rest. Vzz is the tensor's principal value of largest size. A coupling is the size of eQVzz/h, for the isotope's tabulated quadrupole moment Q (Stone, IAEA, INDC(NDS)-0833, 2021). A site's number counts its element's sites in the structure's order.", "Spin–orbit coupling is left out, which can move the gradients at and beside Ta and Sb. In our tests it moved some heavy elements' by next to nothing, and Bi's in Bi₂Se₃ by over half."], "caution": "Some of these results are doubtful; see the notes after them.", "structure": {"cell": {"a": 7.571, "b": 13.094, "c": 7.573, "beta": 109.58}, "sites": [["Mg", "4a", 0, 0.0849, 0], ["Ta", "4a", 0.0025, 0.2511, 0.5051], ["Ta", "4a", 0.0049, 0.4169, 0.0051], ["Rh", "4a", 0.3646, 0.4068, 0.1146], ["Rh", "4a", 0.3725, 0.2406, 0.6366], ["Rh", "4a", 0.3957, 0.0835, 0.1365], ["Sb", "4a", 0.2441, 0.0784, 0.7566], ["Sb", "4a", 0.2508, 0.247, 0.2576], ["Sb", "4a", 0.2631, 0.419, 0.7482]], "relaxed_in": "r²SCAN", "starting_structure": "a calculated one from the Open Quantum Materials Database"}, "values": {"sites": {"Mg": {"Vzz_1e21_V_per_m2": -0.3, "asymmetry": 0.66, "isotope": "25Mg", "quadrupole_coupling_size_MHz": 1.46, "highest_NQR_line_MHz": 0.409}, "Ta1": {"Vzz_1e21_V_per_m2": -2.23, "asymmetry": 0.82, "isotope": "181Ta", "quadrupole_coupling_size_MHz": 171, "highest_NQR_line_MHz": 34.0}, "Ta2": {"Vzz_1e21_V_per_m2": 2.15, "asymmetry": 0.97, "isotope": "181Ta", "quadrupole_coupling_size_MHz": 165, "highest_NQR_line_MHz": 31.7}, "Rh1": {"Vzz_1e21_V_per_m2": 4.29, "asymmetry": 0.73}, "Rh2": {"Vzz_1e21_V_per_m2": -2.69, "asymmetry": 0.46}, "Rh3": {"Vzz_1e21_V_per_m2": -2.37, "asymmetry": 0.04}, "Sb1": {"Vzz_1e21_V_per_m2": -5.25, "asymmetry": 0.31, "Vzz_axis": "towards a neighbouring Rh", "isotope": "121Sb", "quadrupole_coupling_size_MHz": 69.0, "highest_NQR_line_MHz": 20.3}, "Sb2": {"Vzz_1e21_V_per_m2": 3.09, "asymmetry": 0.55, "Vzz_axis": "at 70° to its shortest bond (to Rh)", "isotope": "121Sb", "quadrupole_coupling_size_MHz": 40.5, "highest_NQR_line_MHz": 11.5}, "Sb3": {"Vzz_1e21_V_per_m2": -5.33, "asymmetry": 0.91, "Vzz_axis": "at 45° to its shortest bond (to Rh)", "isotope": "121Sb", "quadrupole_coupling_size_MHz": 70.0, "highest_NQR_line_MHz": 18.8}}}, "ground_state": {"method": "r²SCAN", "program": "dft", "energy_above_hull_meV_per_atom": 0, "magnetic_order": "none"}, "notes_on_the_results": {"notes": ["By Löwdin's projections, Sb1's p orbital along the axis of Vzz holds 1.29 electrons, and the two across it 1.25 each on average; Sb2's p orbital along the axis of Vzz holds 1.30 electrons, and the two across it 1.24 each on average; Sb3's p orbital along the axis of Vzz holds 1.27 electrons, and the two across it 1.24 each on average. These counts move charge from anions to cations, so they compare only between sites with like neighbours, and to about 0.03 electron. In our tests an imbalance of under 0.2 electron followed the gradient poorly.", "Where the asymmetry is near 1, Vzz's sign and axis say little.", "The remaining notes are on the crystal's structure and ground state.", "Without spin–orbit coupling, a narrow gap in r²SCAN of a compound of Sb, Te, Hg or Tl can be too wide as well as too narrow."]}, "run_times": {"this_property": ["r²SCAN single point with electric field gradients (18 atoms, 96 k-points): 20 s on 16 vCPUs (AMD EPYC).", "r²SCAN single point (18 atoms, 96 k-points): 29 s on 16 vCPUs (AMD EPYC).", "Together these used 13 vCPU-minutes."]}}